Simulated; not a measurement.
{"formula": "C10H10BiN11", "space_group": "Cmc2_1", "property": "orbital make-up of the electronic states", "method": {"name": "r²SCAN+rVV10, with Löwdin's projections of the states", "program": "our DFT code", "known_error": "In our tests on 61 crystals, our DFT code and VASP agreed within 0.05 eV on a centre and 1 point on a share nine times in ten, but another choice of orbitals often changes a share by 10 to 60% of itself, and typically moves a centre by 0.1 eV, or by 0.3 for an early metal's d and 0.7 for a metal's p."}, "notes": ["Our DFT code projects the states on free atoms' orbitals, made orthogonal by Löwdin's method, and our own script averages over energy, so counts and shares are approximate.", "A shell's centre is the mean energy of the middle 80% of its filled states, over all its element's atoms, and its marks are the means around their 10% and 90% points. Its count includes its share of the bonds, so a formally empty shell has one too.", "Energies are from the valence-band top, and states are counted down to −12 eV, or −17 for Bi 6s. A shell may have gaps between its marks, so its centre is a mean and needn't be a level. Weight in a distant band can pull a mark far out, and the centre too.", "The shares of the highest filled and the lowest empty state are means over any states that are degenerate with them. Those within 0.3 eV can differ, since a flatter band nearby can outweigh that state.", "The rest of the states lies in shells that aren't named, such as most elements' outer s, or in no orbital, as between the atoms.", "These states are calculated without spin–orbit coupling, which would split Bi 6p.", "The remaining notes are on the crystal's structure and ground state.", "r²SCAN makes azides too stable beside N₂. So an azide can seem stable though the real one would release energy by giving off N₂.", "Without spin–orbit coupling, the gap in r²SCAN+rVV10 of a compound of Pb, Bi or Po can be far wider than the real one, as it is in PbTe and Bi₂Te₃.", "With spin–orbit coupling a gap in r²SCAN+rVV10 is usually too narrow, so it needn't be nearer the real one than the gap without."], "caution": "Some of these results are doubtful; see the notes after them.", "values": {"filled_shells": {"Bi 6s": {"electrons_per_atom": 1.9, "centre_eV": -9.0, "lower_mark_eV": -11.4, "upper_mark_eV": -2.0}, "Bi 6p": {"electrons_per_atom": 1.6, "centre_eV": -4.57, "lower_mark_eV": -7.9, "upper_mark_eV": -1.1}, "C 2p": {"electrons_per_atom": 2.9, "centre_eV": -5.22, "lower_mark_eV": -10.1, "upper_mark_eV": -1.6}, "N 2p": {"electrons_per_atom": 3.3, "centre_eV": -4.39, "lower_mark_eV": -7.9, "upper_mark_eV": -0.4}, "H 1s": {"electrons_per_atom": 0.7, "centre_eV": -6.24, "lower_mark_eV": -10.5, "upper_mark_eV": -3.4}}, "shares_within_0.3_eV_of_the_valence_band_top_percent": {"N 2p": 90, "Bi 6s": 3, "C 2p": 2, "Bi 6p": 2, "the rest": 2}, "shares_within_0.3_eV_of_the_conduction_band_bottom_percent": {"C 2p": 62, "N 2p": 26, "Bi 6p": 6, "H 1s": 1, "the rest": 6}, "shares_of_the_highest_filled_state_percent": {"N 2p": 82, "Bi 6s": 8, "Bi 6p": 4, "C 2p": 2, "H 1s": 1, "the rest": 4}, "shares_of_the_lowest_empty_state_percent": {"C 2p": 71, "N 2p": 23, "H 1s": 1, "the rest": 6}}, "structure": {"cell": {"a": 21.804, "b": 10.509, "c": 6.215}, "sites": [["Bi", "4a", 0, 0.1356, 0.0114], ["C", "8b", 0.1076, 0.3088, 0.2732], ["C", "8b", 0.1466, 0.2693, 0.9347], ["C", "8b", 0.1609, 0.3703, 0.336], ["C", "8b", 0.2015, 0.3286, 0.9853], ["C", "8b", 0.2088, 0.3804, 0.1897], ["N", "4a", 0, 0.2605, 0.705], ["N", "4a", 0, 0.3743, 0.7362], ["N", "4a", 0, 0.4829, 0.7556], ["N", "8b", 0.0652, 0.0062, 0.8066], ["N", "8b", 0.1007, 0.2596, 0.0764], ["N", "8b", 0.115, 0.0209, 0.3766], ["N", "8b", 0.1628, 0.0489, 0.4377], ["H", "8b", 0.0695, 0.2971, 0.384], ["H", "8b", 0.1386, 0.2273, 0.7773], ["H", "8b", 0.1644, 0.4091, 0.4968], ["H", "8b", 0.238, 0.3349, 0.8678], ["H", "8b", 0.2513, 0.4277, 0.233]], "relaxed_in": "r²SCAN+rVV10", "starting_structure": "a measured one from the Crystallography Open Database"}, "ground_state": {"method": "r²SCAN+rVV10", "program": "our DFT code", "energy_above_hull_meV_per_atom": 345, "magnetic_order": "none"}, "notes_on_the_results": {"notes": ["What a shell has below the lowest energy that is counted, as in the 2s bands of N, O and F, is left out, so its count can be short. That limit may run through a band here, so the marks and centres of C 2p and H 1s may depend on it."]}, "run_times": {"this_property": ["Our DFT code, r²SCAN+rVV10 single point with density of states (64 atoms, 36 k-points, 324-point k-mesh for the density of states): 2.7 min on 16 vCPUs (AMD EPYC)."]}}